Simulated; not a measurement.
{"material": "amorphous B₄₄Si₃₄C₂₂ at 2.098 g/cm³", "nominal_atomic_percent": {"B": 44.0, "C": 22.0, "Si": 34.0}, "how_its_cells_were_made": "Learned potentials (NEPs) cooled 6 melts of about 100 atoms (starting temperature 3000 to 3200 K) at 6.5 to 110 K/ps, at the stated density. Of several coolings of each, the amorphous one of lowest energy was annealed by the learned potential PET-MAD. The amorphous ones were 1 from NEP89 and 4 from the NEP fitted to PBEsol. VASP, in r²SCAN+rVV10 without spin, then relaxed each glass's atoms at 0 K. Springs hindered gas molecules from forming while it was hot. The density is an input. So fast a quench leaves far more dangling bonds than a real film has, and the composition may really crystallise or unmix.", "caution": "Some of these results are doubtful; see the notes after them.", "remarks": ["Some of these results are doubtful; see the notes after them."], "cell": "Number 1 of 5. One cell's values scatter about the glass's.", "atoms_in_the_cell": {"B": 44, "C": 22, "Si": 34}, "structure": {"method": "A learned potential's quench, last relaxed in r²SCAN+rVV10 by our DFT code.", "cubic_cell_side_angstrom": 11.029, "positions_angstrom": {"B": [[10.17, 2.53, 3.95], [10.51, 9.12, 7.79], [6.2, 8.65, 2.41], [10.6, 9.79, 6.36], [3.7, 7.12, 7.22], [4.77, 8.59, 3.35], [3.16, 8.13, 1.39], [6.24, 9.45, 4.04], [1.47, 3.47, 7.93], [4.52, 6.67, 9.52], [3.51, 1.08, 6.6], [3.81, 8.69, 6.3], [1.81, 8.28, 4.62], [3.51, 8.47, 4.43], [3.08, 7.24, 5.52], [3.31, 2.19, 5.37], [0.85, 3.02, 6.44], [3.97, 2.89, 9.42], [4.45, 0.31, 7.77], [7.93, 6.74, 1.34], [6.64, 10.97, 3.53], [7.68, 8.66, 3.38], [8.8, 10.99, 3.52], [8.39, 2.81, 3.68], [2.57, 2.65, 6.92], [5.31, 7.95, 6.8], [9.39, 4.0, 6.56], [3.38, 3.88, 8.12], [3.08, 3.11, 4.02], [4.44, 6.92, 4.18], [5.26, 6.19, 7.02], [6.51, 8.54, 5.54], [3.68, 1.83, 8.16], [4.64, 8.8, 1.55], [2.08, 3.33, 5.29], [1.95, 4.56, 4.12], [3.9, 5.47, 7.85], [7.7, 1.3, 3.35], [3.04, 6.66, 8.89], [6.01, 6.8, 5.57], [9.08, 3.24, 5.17], [10.4, 2.34, 5.84], [3.87, 3.39, 2.57], [3.45, 10.31, 6.76]], "C": [[8.39, 7.76, 0.23], [0.47, 7.51, 4.03], [2.5, 6.73, 1.73], [0.1, 8.37, 1.04], [7.27, 7.34, 2.62], [9.4, 1.37, 3.1], [9.05, 9.44, 3.25], [0.1, 5.23, 1.44], [7.22, 9.71, 9.12], [9.66, 0.91, 8.82], [6.5, 0.99, 2.37], [5.96, 9.39, 0.94], [9.56, 2.66, 0.1], [9.62, 5.38, 9.68], [6.7, 1.34, 10.21], [0.92, 3.43, 9.36], [7.92, 5.17, 1.09], [1.55, 6.56, 9.7], [5.94, 6.66, 10.05], [10.25, 8.77, 9.2], [8.85, 10.69, 0.52], [8.08, 7.17, 7.91]], "Si": [[1.69, 9.47, 0.85], [6.08, 0.17, 8.88], [2.15, 2.58, 1.71], [10.97, 1.96, 9.97], [6.63, 5.0, 10.75], [9.83, 1.16, 1.25], [0.61, 6.98, 2.2], [0.5, 3.86, 2.85], [10.06, 0.69, 6.95], [5.57, 2.64, 1.95], [9.13, 7.21, 9.52], [9.06, 10.32, 9.67], [5.55, 2.82, 10.62], [8.23, 7.31, 5.98], [0.13, 4.98, 6.76], [9.62, 4.6, 0.41], [1.31, 6.2, 5.15], [6.75, 8.36, 10.61], [0.33, 5.25, 9.04], [9.43, 9.06, 1.29], [10.05, 8.56, 4.69], [7.26, 4.15, 2.6], [2.45, 3.53, 10.5], [3.42, 5.45, 2.94], [8.4, 2.18, 9.68], [6.29, 6.13, 3.64], [0.73, 8.2, 10.25], [6.74, 5.93, 8.32], [8.53, 4.24, 8.47], [1.08, 0.72, 0.74], [7.0, 8.66, 7.61], [1.81, 5.63, 0.35], [1.66, 9.65, 6.04], [6.94, 0.06, 0.78]]}}, "density": {"method": "It's an input.", "g_per_cm3": 2.1}, "pressure": {"method": "The static pressure at that density, in r²SCAN+rVV10 by our DFT code.", "known_error": "It was within 1.5 GPa of VASP's in 19 films. It depends on the quench, and isn't a prediction of a deposited film's stress.", "gpa": -7.6}, "thermal_conductivity": {"method": "Calculated by the harmonic theory of Allen and Feldman, in r²SCAN+rVV10 without spin, by our plane-wave PAW DFT code. That relaxed the cell's atoms again at its volume, to 0.003 eV/Å, and found its force constants by perturbation theory, at 500 eV and the k-point (¼, ¼, ¼). They were interpolated to 4×4×4 wavevectors. The long-ranged forces of the Born charges are left out in this cell, where the filled and empty levels at that k-point, which may be a defect's, lie within 0.5 eV, and the levels there are smeared by 0.05 eV. A mode's diffusivity sums its couplings to the others by the heat flux, and we gave that sum's delta function a Gaussian's standard deviation of 1.6 meV, which is four spacings of the lower half of the modes. The modes have Bose–Einstein statistics, and the structure is frozen at every temperature. Anharmonicity, the long free paths of sound waves, any electrons' heat and a film's interfaces are left out.", "known_error": "It failed its check, and can read far too low. For 17 films of silicon nitride, silicon and carbon at room temperature, it gave a median 0.7 of the measured value, and 0.4 to 1.0 for eight in ten. It told them apart no better than one constant does. Hydrogenated silicon came out at a third of the measured value, and a bulk diamond-like carbon at under a tenth. Three carbon films read 0.8 to 1.5 at room temperature, and 0.4 to 0.9 at 100 K.", "cautions": ["Some of these results are doubtful; see the notes after them."], "at_300_k_w_per_m_k": 0.938, "along_x_y_and_z_at_300_k_w_per_m_k": [0.833, 1.0, 0.975], "by_temperature_w_per_m_k": {"100 K": 0.414, "150 K": 0.627, "200 K": 0.773, "250 K": 0.871, "300 K": 0.938, "400 K": 1.02, "500 K": 1.06, "600 K": 1.09}, "notes_on_the_results": {"cautions": ["In this cell, halving or doubling the Gaussian changes the value at 100 K by 17%."]}}, "notes_on_the_results": {"caution": ["Some or all of this glass's cells have partly unmixed, into domains about as wide as a cell. So the values can depend on the cell's size, and needn't be a uniform glass's."], "remarks": ["1 of the 6 melts ended with crystallites or stacked layers, and is left out.", "The cells that count have small voids, as 2% of their volume lies over 2.5 Å from any atom."]}, "run_times": ["r²SCAN+rVV10 relaxation, perturbation theory and Allen–Feldman sums in our DFT code (100 atoms): 425 s on 16 vCPUs (AMD EPYC)."]}